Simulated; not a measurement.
{"formula": "MgZn2MnO4", "space_group": "I-42m", "property": "magnetic ordering temperature, exchange couplings and magnons", "method": {"name": "r²SCAN+U (U = 1.7 eV on Mn) fit to collinear orders' energies, with a classical Monte Carlo", "program": "The DFT code and UppASD 6.0.2", "known_error": "On oxides and fluorides with a U it was mostly too low, and came within a quarter of the measured ordering temperature for 7 of 9 in our first test but only 1 of 11 in a second, where it gave 0.1 to 2 times the measured one, and it was far too high for a ferromagnetic iodide."}, "notes": ["The couplings are from the energies of collinear orders, with the relaxed crystal held. 18 runs were made, in cells of up to 32 atoms. The k-meshes have 24 to 75 points.", "The Curie–Weiss temperature is much rougher than an ordering temperature, and can have the wrong sign where couplings compete.", "A coupling's neighbours are the number of such pairs that an atom of its first site has, on average.", "With the same couplings, quantum spins S would have mean-field and Curie–Weiss temperatures (S + 1)/S times as large as these classical ones.", "With a U the couplings and magnons may still be too strong. Classical spins order too low, which can hide that in the temperature.", "The remaining notes are on the crystal's structure and ground state.", "In our tests on oxides of divalent Mn or Ni, the gap in r²SCAN with a U was mostly too narrow, by up to 1.8 eV.", "r²SCAN+U can choose the wrong magnetic order, or give one to a crystal that really has none."], "caution": "Some of these results are doubtful; see the notes after them.", "structure": {"cell": {"a": 4.625, "c": 9.12}, "sites": [["Mg", "2a", 0, 0, 0], ["Zn", "4d", 0, 0.5, 0.25], ["Mn", "2b", 0, 0, 0.5], ["O", "8i", 0.2415, 0.2415, 0.1275]], "relaxed_in": "r²SCAN+U (U = 1.7 eV on Mn)", "starting_structure": "a calculated one from the Alexandria database"}, "values": {"neel_temperature_K": 5.3, "mean_field_temperature_K": 13, "curie_weiss_temperature_K": -3.7, "model_keeps_the_order": true, "magnon_bandwidth_meV": 1.7, "fastest_magnon_speed_km_per_s": 0.59, "mean_spins_with_what_they_induce_μB": {"Mn": 5.0}, "chief_couplings": [{"pair": "Mn–Mn", "distance_Å": 4.62, "neighbours": 4, "spins": "opposed", "J_meV": -0.83}, {"pair": "Mn–Mn", "distance_Å": 5.61, "neighbours": 8, "spins": "half opposed", "J_meV": 0.28}, {"pair": "Mn–Mn", "distance_Å": 8.62, "neighbours": 16, "spins": "half opposed", "J_meV": 0.01}]}, "ground_state": {"method": "r²SCAN+U", "program": "dft", "energy_above_hull_meV_per_atom": 50, "magnetic_order": "antiferromagnetic"}, "notes_on_the_results": {"notes": ["They are fitted to E = −Σ J e·e over pairs of unit vectors, so a positive J favours parallel spins. There are 6 couplings, out to 9.2 Å, which take in those of longer bonds. Of the couplings, 3 are too small to tell from none, and taken as none. The fit misses the energies by 0.02 meV per spin, where those energies span 4.5 meV per spin.", "All of one atom's couplings add up to: Mn +3.31 meV. In such a sum each counts as positive where it favours this order. In the model, parallel spins lie 2.1 meV per spin above this order, with the structure held.", "In the model this order is stable against every small turn, so no spiral, canting or other order lies lower.", "In one direction its order has next to no stiffness, since its layers or chains are hardly coupled or since couplings cancel, and a lone layer or chain of such spins never quite orders. So the Monte Carlo's figure is only an estimate: the temperature at which the order spreads across the finite sample that was simulated, or across one of its layers. Whether and where the real crystal orders would depend on its anisotropy and on quantum fluctuations, which are left out.", "The magnons are from linear spin-wave theory without anisotropy. The long waves' speed in the slowest direction couldn't be settled."]}, "run_times": {"this_property": ["r²SCAN+U single point, 16 runs (spin-polarised): from 13 s (16 atoms, 48 k-points) to 29 s (32 atoms, 24 k-points) on 4 vCPUs (AMD EPYC), summing to 5.9 min.", "r²SCAN+U single point, 2 runs (32 atoms, 24 k-points, spin-polarised): 10 to 14 s each on 16 vCPUs (AMD EPYC).", "UppASD, classical Heisenberg Monte Carlo temperature scan with the model's ground state and spin waves (2 spins and 28 couplings per cell, supercells of some thousands of spins): 53 s on 16 vCPUs (AMD EPYC).", "Together these used 44 vCPU-minutes."]}}